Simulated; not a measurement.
{"formula": "Sr2EuI6", "space_group": "C2/m", "property": "Mössbauer parameters", "of": {"nucleus": "151Eu"}, "method": {"name": "r²SCAN+rVV10", "program": "dft", "known_error": "In our tests its isomer shifts missed 26 measured ones by 1.3 mm/s on average, of a range of 14."}, "notes": ["The parameters are for atoms at rest. Velocities are for the γ ray of 21.54 keV. The coupling is eQVzz, for the ground level's tabulated quadrupole moment Q of +903 mb (Stone, IAEA, INDC(NDS)-0833, 2021).", "The isomer shift is against EuF₃, from the density at the nucleus by a straight line that is fitted to the measured shifts of 26 sites. It spreads the shifts of Eu(II) about half as widely again as they are measured. For Eu(III) it has held only in oxides and a fluoride. Beside Cl and Br, r²SCAN left that ion partly divalent, and its shift 4 mm/s too low. We haven't compared this nucleus's calculated couplings with measured ones.", "Spin–orbit coupling is left out, which can move the gradients at and beside Eu and I. In our tests it moved some heavy elements' by next to nothing, and Bi's in Bi₂Se₃ by over half.", "The gradients are those of the magnetic state, whose order, uneven filling of the orbitals or slight distortion can give a site a gradient or an asymmetry that the structure's symmetry forbids.", "The remaining notes are on the crystal's structure and ground state.", "r²SCAN can make the volume of a compound of divalent Eu 5% too small.", "r²SCAN puts europium's filled 4f states too high, so the real gap may be much wider than r²SCAN's.", "With spin–orbit coupling a gap in r²SCAN+rVV10 is usually too narrow, so it needn't be nearer the real one than the gap without.", "r²SCAN+rVV10 can choose the wrong magnetic order, or give one to a crystal that really has none."], "caution": "The crystal's structure or ground state is in some doubt; see the notes after the results.", "structure": {"cell": {"a": 19.487, "b": 4.726, "c": 8.846, "beta": 97.41}, "sites": [["Sr", "4i", 0.3337, 0, 0.6685], ["Eu", "2a", 0, 0, 0], ["I", "4i", 0.1675, 0, 0.075], ["I", "4i", 0.1645, 0, 0.5876], ["I", "4i", 0.5028, 0, 0.7483]], "relaxed_in": "r²SCAN+rVV10", "starting_structure": "a guess, made by putting other elements into another crystal's structure, and relaxing or resizing it with learned potentials"}, "values": {"sites": {"Eu": {"isomer_shift_mm_per_s": -13.5, "quadrupole_coupling_mm_per_s": 2.78, "Vzz_1e21_V_per_m2": 2.21, "asymmetry": 0.08, "Vzz_axis": "at 65° to its shortest bond (to I)"}}}, "ground_state": {"method": "r²SCAN+rVV10", "program": "dft", "energy_above_hull_meV_per_atom": 14, "magnetic_order": "ferromagnetic", "kind_of_order_is_decided_in_this_method": false}, "notes_on_the_results": {"notes": ["No hyperfine field is given, since in our tests at Eu and Gd its contact part was 3 to 8 times the whole measured field.", "The remaining notes are on the crystal's structure and ground state.", "Learned potentials relaxed some other structures of this formula and put them higher, and DFT didn't calculate them, so one may still be lower.", "The magnetic order is undecided, since the lowest states are too close to rank with confidence.", "The gap depends on the order: in r²SCAN+rVV10 and on the same k-points, another state, with opposed spins and no net moment, has a gap that is 0.08 eV wider."]}, "run_times": {"this_property": ["r²SCAN+rVV10 single point with electric field gradients (9 atoms, 256 k-points, spin-polarised): 2.2 min on 16 vCPUs (Intel Xeon)."]}}